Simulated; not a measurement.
{"formula": "Pb3O4", "space_group": "P4_2/mbc", "property": "large polarons", "method": {"name": "r²SCAN, by Fröhlich's model and Feynman's solution of it, from the band masses, the Born charges and the vibrations at Γ", "program": "dft", "known_error": "In our tests on six simple semiconductors and halides, the electrons' coupling lay within 20% of the value that follows from measurements in five (listed by Devreese, arXiv:cond-mat/0004497) and was half of it in CuCl (whose measured phonon we took from memory), and holes, edges of d or f bands and compounds of Pb, Bi or Po weren't tested."}, "notes": ["Spin–orbit coupling is left out. Where the edge is made of the p, d or f levels of Pb, it can change a mass severalfold, and the other values change with the mass.", "Masses are in electron masses, at the polar phonons' energy from each band edge, and α is the Fröhlich coupling. The model leaves out short-range forces, which can trap a carrier whatever its α.", "The remaining notes are on the crystal's structure and ground state.", "The gap in r²SCAN is typically 20 to 30% too narrow, by our tests."], "caution": "Some of these results are doubtful; see the notes after them.", "values": {"electron_frohlich_coupling": 1.53, "electron_polaron_binding_meV": 65, "electron_polaron_mass_m_e": 0.52, "hole_frohlich_coupling": 2.94, "hole_polaron_binding_meV": 127, "hole_polaron_mass_m_e": 2.7, "mean_longitudinal_polar_phonon_meV": 42}, "structure": {"cell": {"a": 8.903, "c": 6.629}, "sites": [["Pb", "4d", 0, 0.5, 0.25], ["Pb", "8h", 0.1453, 0.1641, 0], ["O", "8g", 0.329, 0.829, 0.25], ["O", "8h", 0.0946, 0.6341, 0]], "relaxed_in": "r²SCAN", "starting_structure": "a measured one from the Crystallography Open Database"}, "ground_state": {"method": "r²SCAN", "program": "dft", "energy_above_hull_meV_per_atom": 0, "magnetic_order": "none"}, "notes_on_the_results": {"notes": ["ε∞ is 5.26 and ε₀ is 15.6, and 1/ε∞ − 1/ε₀, as a mean over directions, is 0.126. The longitudinal polar modes that screen most lie between 11 and 68 meV. One mean stands for them only roughly.", "Electrons, at Γ: the conductivity mass is 0.40, and α uses ⟨√m⟩² = 0.40. Summed over the polar modes, α is 1.53, and with a mean phonon of 42 meV the length √(ħ/2mω) is 15.2 Å. The polaron is bound by 64.9 meV, and its mass is 0.52.", "Holes, at M: the conductivity mass is 1.4, and α uses ⟨√m⟩² = 1.5, over 2 bands. Summed over the polar modes, α is 2.94, and with a mean phonon of 41 meV the length √(ħ/2mω) is 8.0 Å. The polaron is bound by 127 meV, and its mass is 2.7. The bands' mixing, which is left out, would make the polaron heavier. By direction and band, the masses run from about 0.68 to 5.2 or more, so one mass stands for them only roughly.", "The remaining notes are on the crystal's structure and ground state.", "The crystal's relaxation began in space group Pbam with 28 atoms in the primitive cell, and ended within 0.03 Å of the higher symmetry of space group P4_2/mbc."]}, "run_times": {"this_property": ["r²SCAN DFPT Γ-point phonons, permittivity and Born charges with their ground state (28 atoms, 36 k-points, 288-point k-mesh for the field's response in a reduced basis): 43 min on 16 vCPUs (Intel Xeon).", "r²SCAN single point with band energies, 2 runs (28 atoms, 16 k-points, bands at 56 k-points): 39 to 45 s each on 16 vCPUs (AMD EPYC).", "Together these used 12 vCPU-hours."]}}